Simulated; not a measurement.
{"material": "amorphous Ta₆₆Ge₂₃Ti₁₁ oxide", "family": "optical oxide films and glasses", "design": {"base": "Ta", "second": "Ge", "second_percent": 23, "third": "Ti", "third_percent": 11, "fourth": null, "fourth_percent": 0}, "nominal_atomic_percent": {"Ge": 6.91, "O": 69.97, "Ta": 19.82, "Ti": 3.3}, "method": "The learned potential PET-MAD-S 1.6 cooled 6 melts of about 101 atoms (starting temperature 4000 to 4300 K) at 88 to 95 K/ps, with its pressure corrected to DFT's, to 45% of their starting temperature, and then to 300 K in a few ps. r²SCAN+rVV10 then relaxed each glass's atoms and volume at 0 K. Springs kept the hot anions from pairing. So fast a quench leaves more disorder than a real glass has, and the composition may really crystallise or unmix. VASP then calculated the cells in r²SCAN+rVV10 at one k-point, without spin. A cell counts as relaxed if no force is over 0.15 eV/Å. A learned potential proposes how the ions follow a strain or a field, and directions in which it slides are pinned. That can leave one cell's modulus a fifth too high. The moduli are Voigt's averages, an upper bound. Neighbours are counted within 1.32 times the cation's usual distance to its three nearest anions, and their means are over the cations. The mean bond length averages each kind of bond's median. The formation energy is from the elements' crystals and molecules, whose runs had their own cutoff and k-meshes, with no correction. The electrons' responses are plain r²SCAN's. The spectrum is of independent electrons on a finer mesh, with the empty bands raised by HSE06's shift. Tauc's line is fitted where α is 30,000 to 200,000 per cm, and no gap is given where it ends well below the cells' lowest transitions. The index is at 633 nm, from ε∞ in a finite field, with that spectrum's dispersion.", "check_against_measurements": {"summary": "Against measurements on dense films and bulk glasses of oxides and oxynitrides, this method's mean error, and its root-mean-square error in a change, were: density 1% low and 5% (45 cases); Young's modulus 18% low and 21% (29 cases); index 1% high and 3% (34 cases); dielectric constant κ 3% low and 37% (76 cases); Tauc gap 13% low and 23% (31 cases, and 1 with no value). Over amorphous materials of all sorts, they were 1% high and 2% for 50 bond lengths, and 1% high and 13% for 53 coordination numbers. No formation energy or thermal conductivity was compared.", "properties": {"density": {"bar": "met", "least_change_taken_as_resolved": "12%"}, "Young's modulus": {"bar": "missed, with an error in a change of 21% (23% among films), against a bar of 11% and 64% for predicting no change", "least_change_taken_as_resolved": "26%"}, "refractive index": {"bar": "missed, with an error in a change of 4.1% among films, against a bar of 3.5% and 19% for predicting no change", "least_change_taken_as_resolved": "7%"}, "dielectric constant κ": {"bar": "missed, with an error in a change of 37% (45% among films), against a bar of 15% and 90% for predicting no change", "least_change_taken_as_resolved": "57%"}, "Tauc gap": {"bar": "missed, with an error in a change of 23%, against a bar of 9% and 39% for predicting no change", "least_change_taken_as_resolved": "26%"}, "mean bond length": {"bar": "missed, with an error in a change of 2.7% among films, against a bar of 2% and 22% for predicting no change", "least_change_taken_as_resolved": "4%"}, "mean coordination number": {"bar": "missed, with an error in a change of 13% (15% among films), against a bar of 10% and 69% for predicting no change", "least_change_taken_as_resolved": "17%"}}}, "density_g_per_cm3": {"mean": 6.545, "standard_error": 0.058, "cells": 6}, "youngs_modulus_gpa": {"mean": 83.513, "standard_error": 4.76, "cells": 6}, "refractive_index": {"mean": 2.059, "standard_error": 0.013, "cells": 4}, "static_dielectric_constant": {"mean": 17.244, "standard_error": 1.578, "cells": 4}, "tauc_gap_ev": {"mean": 4.596, "standard_error": 0.124, "cells": 4}, "mean_coordination": {"mean": 5.319, "standard_error": 0.039, "cells": 6}, "mean_bond_length_angstrom": {"mean": 1.908, "standard_error": 0.005, "cells": 6}, "formation_energy_ev_per_atom": {"mean": -2.773, "standard_error": 0.002, "cells": 6}, "reuss_lower_bound_on_youngs_modulus_gpa": 67.616, "neighbours": {"Ge": {"O": {"number": 4.167, "median_distance_angstrom": 1.756}}, "O": {"Ge": {"number": 0.413, "median_distance_angstrom": 1.756}, "Ta": {"number": 1.62, "median_distance_angstrom": 1.95}, "Ti": {"number": 0.25, "median_distance_angstrom": 1.891}}, "Ta": {"O": {"number": 5.725, "median_distance_angstrom": 1.95}}, "Ti": {"O": {"number": 5.3, "median_distance_angstrom": 1.891}}}, "spectrum": {"note": "Near and below the gap it includes the defect states that so fast a quench leaves.", "photon_energy_ev": [3.6, 4.1, 4.6, 5.1, 5.6, 6.1, 6.6, 7.1, 7.6], "epsilon_2": [0.0, 0.0, 0.053, 0.579, 2.107, 3.724, 4.784, 5.032, 5.029]}, "notes_on_the_results": {"remarks": ["HSE06's highest filled and lowest empty levels at Γ, which may be a defect's, lie 4.80, 4.51, 4.35, 4.90 eV apart in the cells. It puts the six levels on each side of the gap 1.16 eV further apart, on average, than r²SCAN does.", "Tauc's line is fitted to the cells' mean r²SCAN spectrum of independent electrons, raised by that much, where α is 30,000 to 200,000 cm⁻¹. α first reaches 10,000 cm⁻¹ at 4.75 eV and 100,000 cm⁻¹ at 5.30 eV.", "The cells' own indices are 2.021, 2.075, 2.067, 2.072, and those cells' mean density is 6.598 g/cm³."]}, "run_times": ["melt and quench on the learned potential PET-MAD-S 1.6 (with VASP's single points, to correct its pressure), 6 runs (100 to 103 atoms): 5,986 to 12,760 s each on 4 vCPUs (AMD EPYC, Intel Xeon).", "r²SCAN+rVV10 relaxation in VASP, 6 runs (100 to 103 atoms): 808 to 4,603 s each on 16 vCPUs (AMD EPYC, Intel Xeon).", "r²SCAN response to a field in VASP, 4 runs (100 to 103 atoms): 1,434 to 4,194 s each on 16 vCPUs (AMD EPYC, Intel Xeon).", "r²SCAN+rVV10 force constants in VASP, 4 runs (100 to 103 atoms): 1,056 to 1,760 s each on 16 vCPUs (AMD EPYC, Intel Xeon).", "r²SCAN+rVV10 elastic constants in VASP, 6 runs (100 to 103 atoms): 1,751 to 3,271 s each on 16 vCPUs (AMD EPYC, Intel Xeon).", "HSE06 levels in VASP, 4 runs (100 to 103 atoms): 310 to 431 s each on 16 vCPUs (AMD EPYC).", "r²SCAN optical spectrum in VASP, 4 runs (100 to 103 atoms): 807 to 1,716 s each on 16 vCPUs (AMD EPYC, Intel Xeon)."]}